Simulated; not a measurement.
{"formula": "RhNb3S6", "space_group": "P-1", "property": "band gap", "method": {"name": "HSE06, without phonons or spin–orbit coupling", "program": "dft", "known_error": "In our tests HSE06 closed several narrow gaps, of up to 0.3 eV, and an optical one of 0.75 eV. A zero can also be false where the real crystal has a lower symmetry."}, "notes": ["The calculation keeps the crystal's symmetry, so it could miss a gap that needs orbitals or charges to order, or atoms to pair."], "structure": {"cell": {"a": 5.86, "b": 5.934, "c": 6.752, "alpha": 89.61, "beta": 65.05, "gamma": 60.37}, "sites": [["Rh", "1a", 0, 0, 0], ["Nb", "1g", 0, 0.5, 0.5], ["Nb", "2i", 0.3776, 0.7775, 0.4853], ["S", "2i", 0.1635, 0.2406, 0.755], ["S", "2i", 0.155, 0.0835, 0.2554], ["S", "2i", 0.4983, 0.5896, 0.7765]], "relaxed_in": "r²SCAN", "starting_structure": "a calculated one from the Alexandria database"}, "values": {"band_gap_eV": 0.0}, "ground_state": {"method": "r²SCAN", "program": "dft", "energy_above_hull_meV_per_atom": 90, "band_gap_eV": 0.0, "magnetic_order": "none"}, "notes_on_the_results": {"notes": ["The valence and conduction bands overlap, by at least 0.24 eV.", "The remaining notes are on the crystal's structure and ground state.", "The crystal lies 90 meV per atom above another structure of this formula, one built by analogy with a form of CoNb₃S₆, in space group P6_322."]}, "run_times": {"this_property": ["HSE06 single point with band energies (10 atoms, 100 k-points, bands at 18 k-points): 47 s on 16 vCPUs (Intel Xeon).", "HSE06 single point (10 atoms, 100 k-points): 32 s on 16 vCPUs (Intel Xeon).", "Together these used 21 vCPU-minutes."]}}